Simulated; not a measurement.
{"formula": "C4H10Cl2FeN2", "space_group": "C2/c", "property": "dielectric response", "method": {"name": "r²SCAN+rVV10 finite displacements for the vibrations and the Born charges, by forces and Berry phases, and HSE06 perturbation theory for the electronic permittivity, at 0 K, in its magnetic order and averaged over that order's domains", "program": "dft", "known_error": "In our tests of this method on magnetic insulators in which HSE06 gave a value, most of them with a U, the electronic permittivity was typically 5% from the measured one (12 crystals, whose mean errors reached 10%), and the static one typically 7% (15, many measured at room temperature, whose mean errors reached 21%), but no tested crystal was molecular or hydrogen-bonded."}, "notes": ["Perturbation theory here doesn't take r²SCAN with spin, so the electronic permittivity is HSE06's, on the same structure.", "Harmonic stretches of bonds to H lie several per cent above the real ones.", "Any group that turns in the real crystal, and would add to the static permittivity, is held here in one orientation.", "The indices and the reflectance, at normal incidence, hold well below the gap and above the vibrations, and the polarisability is by Clausius and Mossotti's relation. A single permittivity is a mean over directions, and the single index and the reflectance follow from the mean electronic permittivity. The principal indices are listed lowest first, and the birefringence is their spread.", "Tensors have x along a and y in the plane of a and b, and a Born tensor is that of the atom at its site's listed position, with a row for each direction of the field. An element's sites are numbered in the structure's order.", "The listed frequencies are harmonic, at Γ and transverse, with each degenerate set given once. Stability away from Γ wasn't calculated.", "The remaining notes are on the crystal's structure and ground state.", "Without a U, the gap in r²SCAN+rVV10 of a compound with moments on an open d shell can be several times too narrow.", "r²SCAN+rVV10 can choose the wrong magnetic order, or give one to a crystal that really has none."], "caution": "Some of these results are doubtful; see the notes after them.", "values": {"static_permittivity": 4.05, "electronic_permittivity": 2.67, "ionic_permittivity": 1.38, "refractive_index": 1.63, "principal_refractive_indices": [1.604, 1.629, 1.667], "birefringence": 0.063, "reflectance_below_the_gap": 0.058, "electronic_polarisability_Å3_per_formula_unit": 16.3, "static_permittivity_tensor": [[3.42, 0, 0.28], [0, 3.73, 0], [0.28, 0, 5.01]], "electronic_permittivity_tensor": [[2.58, 0, -0.02], [0, 2.65, 0], [-0.02, 0, 2.78]], "born_charges_e": [{"site": "N", "mean": -0.84, "tensor": [[-0.88, -0.31, -0.08], [-0.28, -0.95, -0.15], [-0.09, -0.21, -0.7]]}, {"site": "H1", "mean": 0.01, "tensor": [[-0.15, -0.05, 0.03], [0, 0.07, -0.04], [0.02, -0.02, 0.11]]}, {"site": "H2", "mean": 0.0, "tensor": [[0.14, 0.03, 0], [0.01, -0.04, 0.08], [0.05, 0.05, -0.1]]}, {"site": "H3", "mean": 0.34, "tensor": [[0.18, 0.13, -0.01], [0.15, 0.33, -0.08], [-0.02, -0.12, 0.5]]}, {"site": "H4", "mean": 0.02, "tensor": [[0.04, 0.1, 0], [0.06, -0.05, -0.05], [0.01, -0.09, 0.08]]}, {"site": "H5", "mean": 0.02, "tensor": [[0.04, -0.01, 0.04], [0.02, 0.09, 0.07], [-0.03, 0.12, -0.08]]}, {"site": "Fe", "mean": 2.03, "tensor": [[1.7, 0, 0.25], [0, 1.94, 0], [0.2, 0, 2.45]]}, {"site": "C1", "mean": 0.28, "tensor": [[0.05, 0.03, 0], [-0.28, 0.6, -0.03], [-0.05, 0.08, 0.18]]}, {"site": "C2", "mean": 0.28, "tensor": [[0.58, -0.02, -0.26], [0.19, -0.02, -0.11], [-0.05, -0.02, 0.27]]}, {"site": "Cl", "mean": -1.11, "tensor": [[-0.85, -0.15, 0.15], [-0.22, -1.0, -0.08], [0.06, -0.14, -1.49]]}], "infrared_active_frequencies_cm-1": [84, 116, 125, 139, 146, 162, 165, 187, 206, 209, 247, 248, 286, 287, 386, 387, 652, 670, 887, 890, 902, 907, 1006, 1012, 1035, 1037, 1087, 1092, 1139, 1147, 1270, 1274, 1355, 1356, 1362, 1365, 1388, 1391, 1448, 1452, 1468, 1469, 1475, 1484, 3030, 3038, 3044, 3044, 3092, 3092, 3102, 3105, 3339, 3342], "permittivity_that_each_adds": [0.01, 0.0, 0.31, 0.01, 0.28, 0.0, 0.01, 0.18, 0.13, 0.3, 0.0, 0.08, 0.0, 0.0, 0.0, 0.0, 0.0, 0.0, 0.01, 0.02, 0.0, 0.0, 0.0, 0.0, 0.0, 0.0, 0.0, 0.0, 0.01, 0.01, 0.0, 0.0, 0.0, 0.0, 0.0, 0.0, 0.0, 0.0, 0.0, 0.0, 0.0, 0.0, 0.0, 0.0, 0.0, 0.0, 0.0, 0.0, 0.0, 0.0, 0.0, 0.0, 0.0, 0.0], "other_optical_frequencies_cm-1": [72, 100, 115, 118, 133, 141, 151, 157, 167, 197, 206, 207, 214, 220, 242, 454, 463, 488, 508, 548, 551, 834, 836, 839, 843, 1020, 1029, 1035, 1038, 1110, 1111, 1164, 1167, 1259, 1261, 1327, 1329, 1344, 1349, 1385, 1396, 1447, 1463, 1475, 1476, 1483, 1486, 3033, 3039, 3043, 3044, 3091, 3092, 3102, 3104, 3343, 3343], "highest_polar_longitudinal_frequency_cm-1": 3346}, "structure": {"cell": {"a": 9.336, "b": 12.829, "c": 6.363, "beta": 91.49}, "sites": [["N", "8f", 0.1484, 0.1703, 0.4277], ["H", "8f", -0.0072, 0.2768, 0.5236], ["H", "8f", 0.1078, 0.3226, 0.326], ["H", "8f", 0.145, 0.1307, 0.5675], ["H", "8f", 0.168, 0.41, 0.6646], ["H", "8f", 0.1969, 0.2874, 0.7862], ["Fe", "4e", 0, 0.072, 0.25], ["C", "8f", 0.1035, 0.2783, 0.4724], ["C", "8f", 0.2008, 0.3296, 0.6375], ["Cl", "8f", 0.1475, 0.0721, 0.9266]], "relaxed_in": "r²SCAN+rVV10", "starting_structure": "a measured one from the Crystallography Open Database"}, "ground_state": {"method": "r²SCAN+rVV10", "program": "dft", "energy_above_hull_meV_per_atom": 138, "magnetic_order": "ferromagnetic", "kind_of_order_is_decided_in_this_method": false}, "notes_on_the_results": {"notes": ["Of the 1.38 that the ions add to the mean permittivity, 0.31 comes from the vibration at 125 cm⁻¹ (kinetic energy 50% Cl, 19% C and 18% Fe), 0.30 from that at 209 cm⁻¹ (48% Cl and 44% Fe) and 0.28 from that at 146 cm⁻¹ (49% Cl, 26% C and 10% Fe). The polar vibrations' mean frequency, weighted by what each adds and taken over inverse squares, is 165 cm⁻¹.", "The lowest optical vibration's kinetic energy is 55% C, 24% H and 17% Cl, and the highest one's 93% H.", "Where the gap without exact exchange is narrow or closed, as it is here, HSE06's electronic permittivity can be far off.", "The structure's symmetry forbids piezoelectricity.", "A comparison in PBEsol, with a U of 3.5 eV on Fe, without dispersion forces, on the crystal relaxed again, gave no result. The electrons, or their response, did not reach self-consistency. That relaxation, and any run in PBEsol with phonons or Berry phases, count in this record's times, but not in its values.", "The remaining notes are on the crystal's structure and ground state.", "The magnetic order is undecided, since an order that lay near or below parallel spins in rougher runs has no final run on this structure."]}, "run_times": {"this_property": ["r²SCAN+rVV10 finite-difference Γ-point phonons with their ground state (38 atoms, 60 k-points, spin-polarised): 59 min on 16 vCPUs (Intel Xeon).", "r²SCAN+rVV10 single point with Berry-phase polarisation, 115 runs (38 atoms, 150 k-points, spin-polarised): 61 s to 4.4 min each on 16 vCPUs, summing to 5.2 h.", "HSE06 single point (38 atoms, 24 k-points, spin-polarised): 2.6 min on 16 vCPUs (Intel Xeon).", "HSE06 DFPT permittivity and Born charges with their ground state (38 atoms, 24 k-points, further k-points of its own for the field's response, spin-polarised): 10 min on 32 vCPUs (Intel Xeon).", "PBEsol+U single point, 4 runs (spin-polarised): from 18 s (76 atoms, 12 k-points) to 1.7 min (76 atoms, 60 k-points) on 16 vCPUs (Intel Xeon), summing to 3.0 min.", "PBEsol+U search for the lowest filling of the orbitals (76 atoms, 4 k-points, spin-polarised, light settings): 2.8 min on 16 vCPUs (Intel Xeon).", "PBEsol+U relaxation (76 atoms, 12 k-points, spin-polarised, 8 steps): 44 s on 16 vCPUs (Intel Xeon).", "PBEsol+U single point with band energies, 3 runs (38 atoms, 96 k-points, spin-polarised): from 20 s (bands at 15 k-points) to 57 s (bands at 117 k-points) on 16 vCPUs (Intel Xeon), summing to 1.7 min.", "PBEsol+U DFPT Γ-point phonons, permittivity and Born charges with their ground state, with its SCF unconverged, 2 runs (38 atoms, 24 k-points, spin-polarised): 2.1 to 2.3 h each on 16 vCPUs (Intel Xeon).", "Together these used 178 vCPU-hours."]}}